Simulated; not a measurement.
{"formula": "MnCO3", "space_group": "P2/c", "property": "Bader charges", "method": {"name": "r²SCAN+U (U = 1.7 eV on Mn), with Bader's analysis of the density", "program": "our DFT code", "known_error": "In our tests on over 100 crystals, our DFT code's and VASP's mean charges of an element differed by 0.01 e in the median, and by about 0.3 e at most, in perchlorates, where our DFT code's match a calculation with all the electrons."}, "notes": ["A Bader charge is not an oxidation state: in a salt it's usually smaller, and in an alloy it also counts how the atoms share the space.", "Our own script averages the atoms' charges, and gives any maximum of the density on a bond between two like atoms of a non-metal or metalloid to those atoms.", "The remaining notes are on the crystal's structure and ground state.", "A real form can lie above another if it is made at high pressure or temperature. DFT can also misrank two forms, as r²SCAN puts rutile above anatase, and hcp Co above bcc.", "In our tests on oxides of divalent Mn or Ni, the gap in r²SCAN with a U was mostly too narrow, by up to 1.8 eV.", "r²SCAN+U can choose the wrong magnetic order, or give one to a crystal that really has none."], "structure": {"cell": {"a": 3.81, "b": 4.796, "c": 6.105, "beta": 106.09}, "sites": [["Mn", "2e", 0, 0.1864, 0.25], ["C", "2f", 0.5, 0.6859, 0.25], ["O", "2f", 0.5, 0.4174, 0.25], ["O", "4g", 0.2365, 0.1789, 0.6158]], "relaxed_in": "r²SCAN+U (U = 1.7 eV on Mn)", "starting_structure": "a calculated one from the Materials Project"}, "values": {"mean_charges_e": {"Mn": 1.62, "C": 2.38, "O": -1.33}, "mean_basin_volumes_Å3": {"Mn": 10.5, "C": 3.0, "O": 13.3}}, "ground_state": {"method": "r²SCAN+U", "program": "our DFT code", "energy_above_hull_meV_per_atom": 35, "magnetic_order": "antiferromagnetic"}, "notes_on_the_results": {"notes": ["The remaining notes are on the crystal's structure and ground state.", "The crystal's relaxation began in space group P-1 with 10 atoms in the primitive cell, and ended within 0.03 Å of the higher symmetry of space group P2/c.", "The crystal lies 35 meV per atom above another structure of this formula, a measured one (COD 2101387) in space group R-3c."]}, "run_times": {"this_property": ["Our DFT code, r²SCAN+U single point with Bader charges (20 atoms, 160 k-points, spin-polarised): 27 s on 16 vCPUs (AMD EPYC)."]}}